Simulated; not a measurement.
{"formula": "C12H20N2OSi", "space_group": "P2_1", "property": "spin–orbit splittings at the band edges", "method": {"name": "r²SCAN with spin–orbit coupling", "program": "dft", "known_error": "In our tests on 11 semiconductors with no atom heavier than tellurium, r²SCAN's split-off energies were typically 5% under the measured ones (in Carrier and Wei, arXiv:cond-mat/0403409), while its gaps are usually too narrow, and its spin splittings have had only one test against measurement (Sakano et al., arXiv:1205.3005)."}, "notes": ["The bands, and so the gap, were made self-consistent with spin–orbit coupling, with no atom moved.", "Coordinates of k are in the reciprocal axes of the conventional cell.", "The remaining notes are on the crystal's structure and ground state.", "In a crystal of molecules, the gap in r²SCAN+rVV10 was typically 35 to 45% narrower than by G₀W₀ in our tests."], "values": {"r²SCAN_gap_without_the_coupling_eV": 3.28, "r²SCAN_gap_with_the_coupling_eV": 3.28, "valence_top_at": "zone-boundary point k = (0, 0, 0.5)", "conduction_bottom_at": "near k = (0.5, 0.42, −0.5)", "valence_spin_splitting_meV": 0, "valence_spin_splitting_coefficient_α_eV_Å": "under 0.05", "conduction_spin_splitting_meV": 0}, "structure": {"cell": {"a": 6.046, "b": 7.828, "c": 12.505, "beta": 99.84}, "sites": [["N", "2a", 0.1388, 0.0005, 0.1067], ["N", "2a", 0.3167, 0.9251, 0.1415], ["H", "2a", 0.0572, 0.7623, 0.5228], ["H", "2a", 0.037, 0.8418, 0.8446], ["H", "2a", 0.1077, 0.9379, 0.4418], ["H", "2a", 0.0517, 0.2875, 0.7772], ["H", "2a", 0.0648, 0.2001, 0.9935], ["H", "2a", 0.0807, 0.0894, 0.7131], ["H", "2a", 0.0702, 0.4623, 0.4607], ["H", "2a", 0.2373, 0.3608, 0.3266], ["H", "2a", 0.2303, 0.1405, 0.2986], ["H", "2a", 0.2276, 0.4993, 0.0395], ["H", "2a", 0.1915, 0.6171, 0.7554], ["H", "2a", 0.2932, 0.5675, 0.1768], ["H", "2a", 0.3098, 0.1749, 0.8039], ["H", "2a", 0.3648, 0.4507, 0.9013], ["H", "2a", 0.3513, 0.9151, 0.8812], ["H", "2a", 0.4157, 0.0589, 0.5456], ["H", "2a", 0.3703, 0.6739, 0.3691], ["H", "2a", 0.3792, 0.855, 0.6851], ["H", "2a", 0.4729, 0.7453, 0.5022], ["H", "2a", 0.4695, 0.1939, -0.0141], ["Si", "2a", 0.2677, 0.3174, 0.6252], ["C", "2a", 0.0205, 0.3745, 0.5203], ["C", "2a", 0.1388, 0.3118, 0.1558], ["C", "2a", 0.1681, 0.208, 0.7408], ["C", "2a", 0.1756, 0.1754, 0.0706], ["C", "2a", 0.2712, 0.265, 0.268], ["C", "2a", 0.2838, 0.457, 0.1228], ["C", "2a", 0.3715, 0.6004, 0.7537], ["C", "2a", 0.4302, 0.1894, 0.0677], ["C", "2a", 0.4783, 0.1866, 0.5694], ["C", "2a", 0.4998, 0.3507, 0.1369], ["C", "2a", 0.4817, 0.5314, 0.867], ["C", "2a", 0.5209, 0.2761, 0.2526], ["O", "2a", 0.4034, 0.4963, 0.6663]], "relaxed_in": "r²SCAN+rVV10", "starting_structure": "a measured one from the Crystallography Open Database"}, "ground_state": {"method": "r²SCAN+rVV10", "program": "dft", "energy_above_hull_meV_per_atom": 208, "magnetic_order": "none"}, "notes_on_the_results": {"notes": ["Without the coupling, neither edge is a threefold level that lies clear of the other bands, so no split-off energy is given.", "Spins at the valence edge: the band's two branches lie within 1 meV of each other. Near the zone-boundary point k = (0, 0, 0.5) they have no splitting that is linear in k, or one with a coefficient under 0.05 eV Å.", "Spins at the conduction edge: the band's two branches lie within 1 meV of each other. The edge lies 0.067 Å⁻¹ from the zone-boundary point k = (0.5, 0.5, −0.5), where time reversal makes them meet, and 3.5 meV lower than the band there. That is more than the splitting, so the edge has been moved by something else, and no linear coefficient describes it.", "The remaining notes are on the crystal's structure and ground state.", "Its volume ends 6% smaller than in the measured structure from which it began. The calculation leaves out thermal and zero-point expansion."]}, "run_times": {"this_property": ["r²SCAN single point, 2 runs (72 atoms): 10 s (16 k-points) and 19 s (72 k-points) on 16 vCPUs.", "r²SCAN single point with band energies, 2 runs (72 atoms, 16 k-points): 27 s (bands at 57 k-points) and 38 s (bands at 36 k-points) on 16 vCPUs.", "r²SCAN+SOC single point with band energies (72 atoms, 16 k-points, with a search for the band edges over many further k-points): 86 s on 16 vCPUs (AMD EPYC).", "Together these used 48 vCPU-minutes."]}}